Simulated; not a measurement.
{"material": "amorphous La₃₆Hf₃₅Ta₂₉ oxide", "family": "amorphous high-κ oxides", "design": {"base": "Ta", "second": "Hf", "second_percent": 35, "third": "La", "third_percent": 36, "fourth": null, "fourth_percent": 0, "nitrogen": 0}, "nominal_atomic_percent": {"Hf": 11.8, "La": 12.14, "O": 66.27, "Ta": 9.78}, "method": "One cell of this glass, which learned potentials quenched from the melt and DFT then relaxed. One cell's values scatter about the glass's. Springs kept the hot anions from pairing. So fast a quench leaves more disorder than a real glass has, and the composition may really crystallise or unmix. VASP then calculated the cells in r²SCAN+rVV10 at one k-point, without spin. A cell counts as relaxed if no force is over 0.15 eV/Å. A learned potential proposes how the ions follow a strain or a field, and directions in which it slides are pinned. That can leave one cell's modulus a fifth too high. The moduli are Voigt's averages, an upper bound. Neighbours are counted within 1.32 times the cation's usual distance to its three nearest anions, and their means are over the cations. The mean bond length averages each kind of bond's median. The formation energy is from the elements' crystals and molecules, whose runs had their own cutoff and k-meshes, with no correction. The electrons' responses are plain r²SCAN's. The spectrum is of independent electrons on a finer mesh, with the empty bands raised by HSE06's shift. Tauc's line is fitted where α is 30,000 to 200,000 per cm, and no gap is given where it ends well below the cells' lowest transitions. The index is at 633 nm, from ε∞ in a finite field, with that spectrum's dispersion.", "check_against_measurements": {"summary": "Against measurements on dense films and bulk glasses of oxides and oxynitrides, this method's mean error, and its root-mean-square error in a change, were: density 1% low and 5% (45 cases); Young's modulus 18% low and 21% (29 cases); index 1% high and 3% (34 cases); dielectric constant κ 3% low and 37% (76 cases); Tauc gap 13% low and 23% (31 cases, and 1 with no value). Over amorphous materials of all sorts, they were 1% high and 2% for 50 bond lengths, and 1% high and 13% for 53 coordination numbers. No formation energy or thermal conductivity was compared.", "properties": {"density": {"bar": "met", "least_change_taken_as_resolved": "12%"}, "Young's modulus": {"bar": "missed, with an error in a change of 21% (23% among films), against a bar of 11% and 64% for predicting no change", "least_change_taken_as_resolved": "26%"}, "refractive index": {"bar": "missed, with an error in a change of 4.1% among films, against a bar of 3.5% and 19% for predicting no change", "least_change_taken_as_resolved": "7%"}, "dielectric constant κ": {"bar": "missed, with an error in a change of 37% (45% among films), against a bar of 15% and 90% for predicting no change", "least_change_taken_as_resolved": "57%"}, "Tauc gap": {"bar": "missed, with an error in a change of 23%, against a bar of 9% and 39% for predicting no change", "least_change_taken_as_resolved": "26%"}, "mean bond length": {"bar": "missed, with an error in a change of 2.7% among films, against a bar of 2% and 22% for predicting no change", "least_change_taken_as_resolved": "4%"}, "mean coordination number": {"bar": "missed, with an error in a change of 13% (15% among films), against a bar of 10% and 69% for predicting no change", "least_change_taken_as_resolved": "17%"}}}, "known_limit": "In the comparison with measurements, five of nine films with much La or Zr had a calculated κ of 1.6 to 1.8 times the measured one, though two of LaLuO₃ had a third too little. So a rise in κ that comes from adding either may not be real.", "atoms_in_the_cell": {"Hf": 12, "La": 12, "O": 67, "Ta": 10}, "density_g_per_cm3": 7.576, "youngs_modulus_gpa": 78.275, "mean_coordination": 6.5, "mean_bond_length_angstrom": 2.255, "formation_energy_ev_per_atom": -3.544, "static_dielectric_constant": 19.962, "refractive_index": 2.042, "tauc_gap_ev": 5.249, "bulk_modulus_gpa": 90.183, "shear_modulus_gpa": 28.876, "electronic_dielectric_constant": 4.041, "hse06_gap_between_levels_at_gamma_ev": 5.05, "failures": [], "structure_from_the_learned_potential": {"cubic_cell_side_angstrom": 11.415, "positions_angstrom": {"Hf": [[6.542, 1.4, 1.349], [7.397, 1.614, 9.599], [5.016, 5.818, 5.119], [10.976, 1.139, 10.473], [7.328, 8.572, 4.892], [9.505, 10.739, 1.799], [8.277, 0.032, 6.893], [2.294, 1.191, 9.314], [2.97, 1.238, 1.248], [11.068, 4.47, 4.659], [0.65, 3.421, 1.858], [4.967, 9.641, 2.195]], "La": [[9.833, 3.423, 7.884], [8.39, 2.131, 4.3], [5.435, 2.856, 6.975], [8.883, 3.599, 0.694], [9.96, 7.365, 2.191], [10.767, 7.384, 7.317], [1.938, 4.566, 7.489], [8.088, 9.334, 10.236], [2.892, 5.866, 2.186], [4.429, 3.667, 10.856], [4.841, 10.664, 6.49], [4.62, 7.625, 10.6]], "O": [[1.518, 1.088, 11.212], [3.435, 1.161, 5.584], [6.59, 4.474, 5.329], [9.067, 9.136, 3.799], [1.208, 7.917, 9.482], [1.205, 4.717, 3.397], [3.252, 6.775, 4.521], [8.573, 0.938, 1.204], [5.269, 5.662, 0.537], [4.678, 2.124, 1.599], [6.23, 11.139, 2.342], [3.249, 2.88, 8.703], [11.312, 9.851, 2.604], [6.577, 0.146, 10.891], [8.15, 5.825, 1.313], [3.397, 8.935, 6.558], [0.685, 10.981, 9.304], [6.772, 1.105, 5.897], [0.26, 8.57, 5.316], [11.202, 5.003, 6.624], [9.311, 2.183, 9.975], [8.316, 5.577, 7.437], [0.208, 5.376, 9.234], [10.074, 8.873, 9.117], [3.457, 8.153, 1.699], [5.643, 9.494, 8.994], [9.115, 4.022, 5.489], [1.735, 1.761, 2.935], [8.643, 9.137, 1.102], [2.564, 6.103, 11.054], [6.984, 7.188, 9.757], [0.683, 11.399, 5.144], [2.337, 9.376, 3.976], [0.489, 2.169, 8.915], [8.343, 11.324, 8.845], [8.575, 4.846, 10.1], [5.555, 9.074, 4.034], [3.91, 1.167, 10.728], [8.833, 7.469, 5.917], [9.434, 1.582, 6.551], [5.106, 5.51, 3.115], [6.116, 8.041, 1.345], [6.684, 2.77, 11.107], [3.231, 10.836, 2.069], [9.863, 5.954, 4.129], [9.71, 0.195, 3.747], [5.436, 4.958, 9.079], [7.347, 3.17, 8.279], [7.406, 6.715, 3.69], [1.038, 7.425, 2.314], [10.444, 3.194, 3.203], [1.612, 6.853, 6.781], [7.327, 2.92, 2.413], [3.967, 4.602, 6.265], [2.482, 3.441, 0.996], [1.426, 9.568, 0.301], [9.743, 10.182, 6.289], [6.345, 7.007, 5.959], [0.06, 5.107, 0.772], [7.03, 9.872, 6.344], [10.37, 10.729, 11.284], [4.616, 9.832, 11.38], [10.88, 7.655, 11.354], [3.452, 11.123, 8.583], [1.057, 2.914, 5.636], [5.77, 0.911, 8.493], [10.903, 2.348, 0.655]], "Ta": [[0.22, 9.374, 10.191], [0.689, 6.292, 10.75], [6.461, 6.304, 1.925], [1.783, 9.142, 2.136], [2.246, 8.078, 5.449], [4.961, 10.989, 9.88], [7.26, 5.484, 9.021], [10.613, 10.126, 4.668], [8.175, 5.732, 5.382], [1.778, 1.427, 4.816]]}}, "structure_relaxed_by_dft": {"cubic_cell_side_angstrom": 11.361, "positions_angstrom": {"Hf": [[6.497, 1.38, 1.331], [7.304, 1.633, 9.516], [5.02, 5.799, 5.099], [10.872, 1.142, 10.399], [7.31, 8.525, 4.88], [9.437, 10.695, 1.837], [8.281, 0.01, 6.877], [2.247, 1.17, 9.249], [2.93, 1.21, 1.22], [11.029, 4.42, 4.635], [0.644, 3.4, 1.834], [4.978, 9.565, 2.172]], "La": [[9.799, 3.48, 7.897], [8.332, 2.144, 4.288], [5.346, 2.769, 6.826], [8.825, 3.575, 0.695], [9.94, 7.315, 2.171], [10.729, 7.377, 7.312], [1.947, 4.556, 7.468], [8.037, 9.302, 10.215], [2.899, 5.836, 2.16], [4.37, 3.657, 10.774], [4.834, 10.559, 6.419], [4.659, 7.487, 10.438]], "O": [[1.469, 1.091, 11.149], [3.469, 1.164, 5.538], [6.58, 4.436, 5.304], [9.029, 9.112, 3.78], [1.202, 7.888, 9.429], [1.203, 4.699, 3.361], [3.256, 6.737, 4.487], [8.55, 0.963, 1.185], [5.22, 5.601, 0.565], [4.639, 2.071, 1.586], [6.292, 11.028, 2.3], [3.245, 2.853, 8.624], [11.282, 9.865, 2.611], [6.522, 0.158, 10.816], [8.148, 5.789, 1.33], [3.413, 8.847, 6.556], [0.658, 10.95, 9.233], [6.774, 1.077, 5.827], [0.272, 8.503, 5.278], [11.168, 5.017, 6.575], [9.211, 2.192, 9.902], [8.31, 5.58, 7.406], [0.138, 5.349, 9.178], [10.016, 8.833, 9.092], [3.453, 8.108, 1.73], [5.577, 9.412, 8.893], [9.106, 3.982, 5.494], [1.705, 1.728, 2.901], [8.609, 9.086, 1.11], [2.571, 6.026, 10.934], [6.999, 7.174, 9.725], [0.681, 11.35, 5.155], [2.358, 9.38, 3.995], [0.46, 2.202, 8.867], [8.314, 11.282, 8.827], [8.5, 4.83, 10.046], [5.525, 9.043, 4.052], [3.859, 1.131, 10.65], [8.83, 7.448, 5.867], [9.374, 1.609, 6.623], [5.086, 5.435, 3.118], [6.118, 7.979, 1.37], [6.62, 2.755, 11.058], [3.249, 10.771, 2.055], [9.8, 5.898, 4.096], [9.634, 0.207, 3.788], [5.281, 5.198, 9.137], [7.121, 3.289, 8.298], [7.337, 6.664, 3.706], [1.034, 7.409, 2.334], [10.391, 3.156, 3.168], [1.638, 6.824, 6.789], [7.255, 2.916, 2.404], [3.95, 4.58, 6.22], [2.475, 3.421, 0.976], [1.447, 9.564, 0.307], [9.759, 10.109, 6.324], [6.339, 6.973, 5.989], [0.061, 5.109, 0.779], [7.028, 9.812, 6.333], [10.328, 10.675, 11.252], [4.617, 9.736, 11.306], [10.863, 7.647, 11.316], [3.402, 11.047, 8.519], [1.075, 2.908, 5.594], [5.741, 0.864, 8.396], [10.838, 2.374, 0.602]], "Ta": [[0.219, 9.351, 10.168], [0.69, 6.264, 10.678], [6.438, 6.234, 1.925], [1.798, 9.126, 2.145], [2.253, 8.029, 5.424], [4.907, 10.901, 9.809], [7.187, 5.449, 8.95], [10.587, 10.076, 4.666], [8.164, 5.696, 5.367], [1.793, 1.411, 4.782]]}}, "run_times": ["melt and quench on the learned potential PET-MAD-S 1.6 (with VASP's single points, to correct its pressure), 6 runs (98 to 101 atoms): 7,842 to 12,665 s each on 4 vCPUs (AMD EPYC).", "r²SCAN+rVV10 relaxation in VASP, 6 runs (98 to 101 atoms): 483 to 2,988 s each on 16 vCPUs (AMD EPYC, Intel Xeon).", "r²SCAN response to a field in VASP, 4 runs (100 to 101 atoms): 2,156 to 4,226 s each on 16 vCPUs (AMD EPYC, Intel Xeon).", "r²SCAN+rVV10 force constants in VASP, 4 runs (100 to 101 atoms): 854 to 1,765 s each on 16 vCPUs (AMD EPYC, Intel Xeon).", "r²SCAN+rVV10 elastic constants in VASP, 6 runs (98 to 101 atoms): 1,495 to 2,175 s each on 16 vCPUs (AMD EPYC, Intel Xeon).", "HSE06 levels in VASP, 4 runs (100 to 101 atoms): 457 to 743 s each on 16 vCPUs (AMD EPYC).", "r²SCAN optical spectrum in VASP, 4 runs (100 to 101 atoms): 823 to 1,251 s each on 16 vCPUs (AMD EPYC, Intel Xeon).", "r²SCAN response to a field in VASP (again, by damped steps, as the Born charges had missed their sum rule) (100 atoms): 4,580 s on 16 vCPUs (AMD EPYC)."]}